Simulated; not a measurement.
{"formula": "RbNa7Co2O6", "space_group": "C2/m", "property": "magnetic ground state among collinear orders", "method": {"name": "r²SCAN", "program": "dft", "known_error": "On insulators without a U in our tests, it told rightly whether a magnet has a net moment or is an antiferromagnet in 124 of 135, missed measured ordered moments by 0.4 μB on average, and gave an order to 9 of 22 that really have none."}, "notes": ["The moments are spins alone, and a site's is that within a sphere whose radius is about 0.4 of its atom's shortest bond.", "A label such as O1 counts that element's sites, in the structure's order."], "caution": "Some of these results are doubtful; see the notes after them.", "values": {"magnetic_order": "antiferromagnetic", "kind_of_order_is_decided_in_this_method": true, "net_moment_μB_per_formula_unit": 0.0, "site_moments_μB": {"Co": [2.31, -2.31], "O1": [0.18, -0.18], "O2": [0.14, -0.14], "O3": [0.17, -0.17]}, "list_of_orders": [{"order": "the ground state's order (spins opposed in all of the Co–Co pairs at 4.41 Å, none at 5.30 Å and all at 5.90 Å)", "energy_meV_per_magnetic_atom": -12.8}, {"order": "spins opposed in all of the Co–Co pairs at 4.41 Å, all at 5.30 Å and all at 5.90 Å", "energy_meV_per_magnetic_atom": -12.6}, {"order": "spins opposed in all of the Co–Co pairs at 4.41 Å, none at 5.30 Å and none at 5.90 Å", "energy_meV_per_magnetic_atom": -11.2}, {"order": "spins opposed in all of the Co–Co pairs at 4.41 Å, all at 5.30 Å and none at 5.90 Å", "energy_meV_per_magnetic_atom": -11.0}, {"order": "parallel spins", "energy_meV_per_magnetic_atom": 0}]}, "structure": {"cell": {"a": 10.603, "b": 4.408, "c": 10.611, "beta": 91.56}, "sites": [["Rb", "2a", 0, 0, 0], ["Na", "2d", 0, 0.5, 0.5], ["Na", "4i", 0.1408, 0, 0.7193], ["Na", "4i", 0.2326, 0, 0.4056], ["Na", "4i", 0.2738, 0, 0.1066], ["Co", "4i", 0.4153, 0, 0.7626], ["O", "4i", 0.3095, 0, 0.8934], ["O", "4i", 0.3213, 0, 0.6062], ["O", "4i", 0.4181, 0, 0.2736]], "relaxed_in": "r²SCAN", "starting_structure": "a measured one from the Crystallography Open Database"}, "ground_state": {"method": "r²SCAN", "program": "dft", "energy_above_hull_meV_per_atom": 0}, "notes_on_the_results": {"notes": ["By their coarse meshes of k-points, the list's energies can be several meV off.", "Spins are opposed in all of the Co–Co pairs at 4.41 Å and in none at 5.30 Å. The spins form (111) layers 1.4 to 2.4 Å apart, two up and two down.", "This is the lowest state found from 13 collinear starts. The list's distances and energies, per Co, are from rougher runs with fewer k-points, on the structure relaxed from parallel spins. With the full k-points, and relaxed only where that promised a gain, this state lies 12.8 meV per Co below parallel spins. The list leaves out further states, from −3.0 up.", "Without a U, the gap in r²SCAN of a compound with moments on an open d shell can be several times too narrow."]}}